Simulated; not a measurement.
{"property": "adsorption energy", "adsorbate": "WCl5", "adsorbate_name": "tungsten pentachloride", "adsorbate_formula": "Cl5W", "surface": "a free monolayer of h-BN", "series": ["Adsorption of compounds of W on a free monolayer of h-BN, changing the ligands", "Adsorption of the compounds MCl5 on a free monolayer of h-BN, changing the central atom M", "Adsorption of WCl5 on layered materials, changing the material"], "definition": "The energy of the slab with one adsorbate, less those of the relaxed clean slab and the free adsorbate, so that a negative one means binding. It has no zero-point, thermal or spin–orbit term.", "method": "Plane-wave PAW DFT, with a dipole correction and Gaussian smearing of 0.01 eV, extrapolated to none. r²SCAN+rVV10 relaxed the slabs at a cutoff of 570 eV with the Γ point. rev-vdW-DF2, RPBE-D3, HSE06-D3 and ωB97M-V are self-consistent single points on those structures, at 510 eV (570 for ωB97M-V). D3 is the dftd3 library's, with zero damping for RPBE and Becke–Johnson damping for HSE06. The free adsorbate is in a box, at Γ. The DFT code's cutoffs are the middle of a smooth edge, and its single points have its search for lower electronic states. Its runs with the adsorbate are spin-polarised, with the total moment held.", "slab": "The sheet has the bulk crystal's lattice, and one atom is held so that it can't drift. Its cell has 25 B and 25 N, and one adsorbate on one side, which is 0.74 per nm².", "search": "The learned potential PET-MAD with D3 and another learned potential proposed poses from 208 starts and 48 further moves. DFT took a few steps in 11 trials, and went on to relax 5. The search was for the whole molecule, and didn't look for its reactions, whose products may lie much lower. Starts were put in contact, so a barrier may lie between the gas and a structure here.", "known_errors": "Against 9 measured energies of hydrocarbons, N₂ and CO on graphite or graphene, r²SCAN+rVV10 passed our check. It missed them by 0.01 eV on average (3% of their mean), and changes between like cases by 0.02 eV (7%). The other methods' errors in the energies were 6% in rev-vdW-DF2 and 6% in RPBE-D3. None of those adsorbates had Cl or W, so this case counts as unchecked. In 76 adsorptions of molecules on silicon and, less often, its oxide and nitride, mostly weak ones, the mean differences from our values corrected to CCSD(T) were 8% (0.05 eV) for r²SCAN+rVV10, 10% for rev-vdW-DF2, 12% for ωB97M-V, 15% for RPBE-D3 and 17% for HSE06-D3. In 70 random cases, two searches that were at least as thorough as this one differed by over 0.05 eV in five (by up to 1.2 eV, or about 50%), and in a sixth only one of them found a minimum with the molecule whole. So a lower structure is missed in a few per cent or more. In 25 cases, 1.3 to 2 times the area moved the energy by 0.02 eV on average (1%), and 0.19 at most. In 27 cases on nine crystalline faces, a slab half as thick again moved it by 0.01 eV on average (1%) and 0.08 at most, but on rutile TiO₂(110) the thickness moved it by up to 0.3 eV (12%).", "adsorption_energy_eV": {"r²SCAN+rVV10": -0.45, "rev-vdW-DF2": -0.42, "RPBE-D3": -0.43, "HSE06-D3": -0.59, "ωB97M-V": -0.57}, "agreement": "The 5 functionals agree on the sign. They span 0.17 eV, or 38% of r²SCAN+rVV10's value.", "in_r²SCAN+rVV10": {"geometry": {"about": "A bond here is a distance within 0.4 Å of the sum of two covalent radii, or 0.3 Å with H.", "binding": "No atom of it is within bonding distance of the surface, and it has no ordinary hydrogen bond.", "pair_that_comes_nearest_to_a_bond_ang": {"adsorbate W to surface N": 3.88}, "height_of_its_lowest_Cl_over_the_outermost_B_and_N_ang": 3.24, "its_most_changed_bonds_free_and_adsorbed_ang": {"W–Cl": [[2.225, 2.28], [2.237, 2.188], [2.234, 2.28], [2.31, 2.286]]}, "largest_move_in_the_slab_but_for_H_ang": {"N": 0.04}, "shortest_distance_to_its_periodic_images_ang": 8.13}, "parts_of_the_energy_eV": {"straining_the_slab": 0.01, "straining_the_adsorbate": 0.11, "joining_the_two_in_those_shapes": -0.57}, "rVV10's_term_within_the_whole_eV": -0.37, "bader_charges_e": {"net_on_the_adsorbate's_atoms": -0.03}, "dipole_of_the_free_adsorbate_debye": 0.58, "shift_of_the_vacuum_level_on_adsorption_eV": -0.38, "moments_muB": {"free_adsorbate": 1.0, "clean_slab": 0.0, "slab_with_the_adsorbate": 1.0, "of_which_on_the_adsorbate_by_hirshfeld": 0.99}, "vibrations": {"about": "Harmonic and unscaled. The slab is fixed. Modes against the surface are rough, and those under 100 cm⁻¹ aren't listed.", "free_per_cm": [420, 410, 390, 362, 335, 188, 169, 166, 143, 108], "adsorbed_per_cm": [445, 397, 380, 374, 336, 205, 168, 168, 145, 129, 123], "change_of_zero_point_energy_on_adsorption_eV": 0.02}, "structure": {"about": "In Å, from the slab's nearest atom, with z along the outward normal.", "cell_ang": [[12.503, 0.0, 0.0], [-6.251, 10.828, 0.0], [0.0, 0.0, 21.0]], "adsorbate": ["W -0.95 2.37 3.93", "Cl 0.99 3.41 3.32", "Cl 0.08 0.44 3.29", "Cl -2.90 1.32 3.38", "Cl -0.92 2.39 6.12", "Cl -1.99 4.30 3.29"], "nearest_atoms_of_the_slab": ["N 0.00 0.00 0.00", "N -2.50 4.33 0.00", "B -1.25 5.05 0.02", "B 0.00 2.89 0.03", "B 1.25 0.72 0.02", "B -3.75 0.72 0.05", "B -1.25 0.72 0.03", "N 1.25 2.17 0.02", "N -3.75 2.17 0.03", "N 0.00 4.33 0.02", "B -2.50 2.89 0.03", "N -2.50 0.00 0.04", "B 2.50 2.89 0.04", "B 1.25 5.05 0.04", "N 2.50 4.33 0.05", "B 0.00 -1.44 0.03", "B -3.75 5.05 0.02", "N -1.25 2.17 0.07"]}}, "orbital_levels_from_the_vacuum_eV": {"about": "A thin slab's edges differ from a thick crystal's, and may be those of either face. An empty level within 1.2 eV of the vacuum is left out.", "r²SCAN+rVV10": {"clean_slab_over_the_whole_zone": {"highest_filled": -6.03}, "free_adsorbate": {"highest_filled": -5.87, "lowest_empty": -5.34}, "clean_slab_on_the_mesh": {"highest_filled": -6.44}, "with_the_adsorbate_on_the_mesh": {"highest_filled": -5.52, "lowest_empty": -4.74, "shares_of_those_on_the_adsorbate": [0.98, 0.99]}}, "HSE06": {"clean_slab_over_the_whole_zone": {"highest_filled": -6.57}, "free_adsorbate": {"highest_filled": -6.64, "lowest_empty": -5.09}, "clean_slab_on_the_mesh": {"highest_filled": -7.0}, "with_the_adsorbate_on_the_mesh": {"highest_filled": -6.27, "lowest_empty": -4.45, "shares_of_those_on_the_adsorbate": [0.97, 0.99]}}}, "runs_below": "They are those on the slab with its adsorbate, and any that ran out of memory. The references' had like inputs, and are left out with their warnings. The first steps were stopped after six on purpose, which the DFT code can call a failure.", "run_times": ["relaxations with a learned potential, and not DFT (56 atoms): 16 s on one shared H100.", "search for poses with the learned potential PET-MAD-S 1.6.0 and D3 (56 atoms): 764 s on 16 vCPUs (AMD EPYC).", "r²SCAN+rVV10 first steps from several poses in the DFT code, 3 runs (56 atoms): 215 to 244 s each on 8 vCPUs (AMD EPYC).", "r²SCAN+rVV10 relaxation, 5 runs (56 atoms): 21 to 658 s each on 8 vCPUs (AMD EPYC, Intel Xeon).", "r²SCAN+rVV10 forces at displaced structures, for vibrations, in the DFT code (56 atoms): 2,503 s on 8 vCPUs (Intel Xeon).", "r²SCAN+rVV10 single point, 2 runs (56 atoms): 110 to 140 s each on 8 vCPUs (AMD EPYC, Intel Xeon).", "rev-vdW-DF2 and RPBE single points (56 atoms): 83 s on 8 vCPUs (AMD EPYC).", "HSE06 single point (56 atoms): 593 s on 8 vCPUs (AMD EPYC).", "run in the DFT code that needed more memory: 959 s on 8 vCPUs (AMD EPYC).", "ωB97M-V single point (56 atoms): 496 s on 16 vCPUs (AMD EPYC)."]}